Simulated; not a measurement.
{"formula": "Ni3OF5", "space_group": "P2/m", "property": "electric field gradients and quadrupole couplings", "method": {"name": "r²SCAN+U (U = 2.4 eV on Ni)", "program": "our DFT code", "known_error": "In our tests on 74 crystals, none a known magnet or with a U, 83 quadrupole couplings lay typically 10% from the measured ones, but small ones can be far off, and in four salts with nearly degenerate d orbitals Fe's Mössbauer splittings were mostly 1.6 to 3 times too large."}, "notes": ["The gradients are for atoms at rest. Vzz is the tensor's principal value of largest size. A coupling is the size of eQVzz/h, for the isotope's tabulated quadrupole moment Q (Stone, IAEA, INDC(NDS)-0833, 2021). A site's number counts its element's sites in the structure's order.", "The gradient at Ni1, Ni2, Ni3 and Ni4 is less sure than the known error says. In our repeats of gradients over 0.3 × 10²¹ V/m² that passed our other checks, our DFT code's and VASP's sizes differed by over a quarter at 17 of 48 sites of Ni and 12 of 44 of Ir, against 4% of all others.", "The gradients are those of the magnetic state, whose order, uneven filling of the orbitals or slight distortion can give a site a gradient or an asymmetry that the structure's symmetry forbids. Where it makes a site's atoms differ, the largest is given. An NQR line leaves out the hyperfine field of that order, which would split it.", "The remaining notes are on the crystal's structure and ground state.", "In our tests on five chlorides and bromides, the gap in r²SCAN with a U was up to 1.5 eV too narrow. We have tested no fluoride, whose gap may be several eV too narrow.", "r²SCAN+U can choose the wrong magnetic order, or give one to a crystal that really has none."], "structure": {"cell": {"a": 4.651, "b": 3.053, "c": 13.975, "beta": 91.11}, "sites": [["Ni", "1a", 0, 0, 0], ["Ni", "1h", 0.5, 0.5, 0.5], ["Ni", "2m", 0.0089, 0, 0.6692], ["Ni", "2n", 0.4853, 0.5, 0.8287], ["O", "2m", 0.2993, 0, 0.7671], ["F", "2m", 0.3005, 0, 0.1036], ["F", "2m", 0.3031, 0, 0.4321], ["F", "2n", 0.1941, 0.5, 0.5987], ["F", "2n", 0.2003, 0.5, 0.9353], ["F", "2n", 0.2013, 0.5, 0.2694]], "relaxed_in": "r²SCAN+U (U = 2.4 eV on Ni)", "starting_structure": "a calculated one from the Alexandria database"}, "values": {"sites": {"Ni1": {"Vzz_1e21_V_per_m2": -1.48, "asymmetry": 0.02, "isotope": "61Ni", "quadrupole_coupling_size_MHz": 5.8, "highest_NQR_line_MHz": 2.9}, "Ni2": {"Vzz_1e21_V_per_m2": -0.67, "asymmetry": 0.01, "isotope": "61Ni", "quadrupole_coupling_size_MHz": 2.62, "highest_NQR_line_MHz": 1.31}, "Ni3": {"Vzz_1e21_V_per_m2": -4.68, "asymmetry": 0.76, "isotope": "61Ni", "quadrupole_coupling_size_MHz": 18.3, "highest_NQR_line_MHz": 10.0}, "Ni4": {"Vzz_1e21_V_per_m2": 6.66, "asymmetry": 0.07, "isotope": "61Ni", "quadrupole_coupling_size_MHz": 26.1, "highest_NQR_line_MHz": 13.1}, "O": {"Vzz_1e21_V_per_m2": 17.1, "asymmetry": 0.12, "Vzz_axis": "at 90° to its shortest bond (to Ni)", "isotope": "17O", "quadrupole_coupling_size_MHz": 10.6, "highest_NQR_line_MHz": 3.17}, "F1": {"Vzz_1e21_V_per_m2": -8.63, "asymmetry": 0.54}, "F2": {"Vzz_1e21_V_per_m2": -9.13, "asymmetry": 0.46}, "F3": {"Vzz_1e21_V_per_m2": -9.7, "asymmetry": 0.44}, "F4": {"Vzz_1e21_V_per_m2": -9.71, "asymmetry": 0.5}, "F5": {"Vzz_1e21_V_per_m2": -9.64, "asymmetry": 0.4}}}, "ground_state": {"method": "r²SCAN+U", "program": "our DFT code", "energy_above_hull_meV_per_atom": 69, "magnetic_order": "ferrimagnetic"}, "notes_on_the_results": {"notes": ["By Löwdin's projections, O's p orbital along the axis of Vzz holds 1.22 electrons, and the two across it 1.80 each on average. These counts move charge from anions to cations, so they compare only between sites with like neighbours, and to about 0.03 electron. In our tests such counts followed large changes of a gradient, but not always those of about 10%."]}, "run_times": {"this_property": ["Our DFT code, r²SCAN+U single point with electric field gradients (18 atoms, 192 k-points, spin-polarised): 32 s on 16 vCPUs (AMD EPYC).", "Our DFT code, r²SCAN+U single point (18 atoms, 192 k-points, spin-polarised): 77 s on 16 vCPUs (Intel Xeon).", "Together these used 29 vCPU-minutes."]}}